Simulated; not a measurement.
{"formula": "Mg4SnBi", "space_group": "C2/m", "property": "Mössbauer parameters", "of": {"nucleus": "119Sn"}, "method": {"name": "r²SCAN", "program": "dft", "known_error": "In our tests its isomer shifts missed 27 measured ones by 0.12 mm/s on average, and its splittings were typically a quarter off, and too large for tin(II)."}, "notes": ["The parameters are for atoms at rest. Velocities are for the γ ray of 23.87 keV. The splitting has the sign of eQVzz, for the excited level's tabulated quadrupole moment Q of −132 mb (Stone, IAEA, INDC(NDS)-0833, 2021).", "The isomer shift is against CaSnO₃ or SnO₂, from the density at the nucleus by a straight line that is fitted to the measured shifts of 27 sites. How well it ranks similar crystals hasn't been tested.", "Spin–orbit coupling is left out, which can move the gradients at and beside Sn and Bi. In our tests it moved some heavy elements' by next to nothing, and Bi's in Bi₂Se₃ by over half."], "structure": {"cell": {"a": 6.84, "b": 6.734, "c": 7.147, "beta": 94.3}, "sites": [["Mg", "8j", 0.2487, 0.2383, 0.7652], ["Sn", "2a", 0, 0, 0], ["Bi", "2d", 0, 0.5, 0.5]], "relaxed_in": "r²SCAN", "starting_structure": "a calculated one from the Alexandria database"}, "values": {"sites": {"Sn": {"isomer_shift_mm_per_s": 1.75, "quadrupole_splitting_mm_per_s": -0.47, "Vzz_1e21_V_per_m2": 5.51, "asymmetry": 0.46, "Vzz_axis": "at 83° to its shortest bond (to Mg)"}}}, "ground_state": {"method": "r²SCAN", "program": "dft", "energy_above_hull_meV_per_atom": 89, "magnetic_order": "none"}, "notes_on_the_results": {"notes": ["By Löwdin's projections, Sn's valence shell holds 1.70 s and 4.56 p electrons, of which the p orbital along the axis of Vzz holds 1.47 electrons, and the two across it 1.55 each on average. These counts move charge from anions to cations, so they compare only between sites with like neighbours, and to about 0.03 electron. In our tests an imbalance of under 0.2 electron followed the gradient poorly. In a few test crystals an s electron was worth about +3.6 mm/s of shift, and a p electron −0.4."]}, "run_times": {"this_property": ["r²SCAN single point with electric field gradients, 2 runs (6 atoms): 12 s (1,183 k-points) and 16 s (2,312 k-points) on 16 vCPUs (AMD EPYC).", "r²SCAN single point (6 atoms, 576 k-points): 28 s on 4 vCPUs (AMD EPYC).", "Together these used 9.3 vCPU-minutes."]}}